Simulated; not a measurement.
{"formula": "YAuIn5", "space_group": "P4/mmm", "property": "plasma frequency and Fermi velocity", "method": {"name": "r²SCAN", "program": "The DFT code and BoltzTraP2 26.3.1", "known_error": "In our tests on 28 metals, its plasma frequencies missed the measured ones by 13% in the median and were mostly too high, most of all in the magnets Fe and FeSn, at 1.7 and 2.6 times the measured."}, "notes": ["BoltzTraP2 interpolated the bands from 780 irreducible k-points. The sums over the Fermi surface are at 300 K, without spin–orbit coupling. The plasma frequency is Drude's, unscreened. All electrons are taken to have one mean free path λ, which isn't calculated. Correlations that make electrons heavier are left out."], "structure": {"cell": {"a": 4.762, "c": 7.535}, "sites": [["Y", "1a", 0, 0, 0], ["Au", "1b", 0, 0, 0.5], ["In", "1c", 0.5, 0.5, 0], ["In", "4i", 0, 0.5, 0.2911]], "relaxed_in": "r²SCAN", "starting_structure": "a calculated one from the Alexandria database"}, "values": {"plasma_frequency_eV": 5.69, "rms_fermi_velocity_1e5_m_per_s": 9.16, "resistivity_times_mean_free_path_1e-16_ohm_m2": 14.6, "lowest_plasma_frequency_eV": 4.97, "highest_plasma_frequency_eV": 6.02, "resistivity_times_mean_free_path_along_best_axis_1e-16_ohm_m2": 13.3, "resistivity_times_mean_free_path_along_worst_axis_1e-16_ohm_m2": 18.1}, "ground_state": {"method": "r²SCAN", "program": "dft", "energy_above_hull_meV_per_atom": 67, "magnetic_order": "none"}, "notes_on_the_results": {"notes": ["The plasma frequency is 6.02 eV in the ab plane and 4.97 along c, with a root mean square of 5.69. On their own k-mesh, these sums have 0.36 states per eV and atom at the Fermi level.", "The resistivity times λ is 13.3 × 10⁻¹⁶ Ω m² in the ab plane and 18.1 along c, with a harmonic mean of 14.6."]}, "run_times": {"this_property": ["r²SCAN single point with band energies, 2 runs (7 atoms, 256 k-points): 14 s (bands at 54 k-points) and 14 s (bands at 126 k-points) on 4 vCPUs (AMD EPYC).", "r²SCAN single point with band energies, 5 runs (7 atoms, 256 k-points): from 8 s (bands at 300 k-points) to 14 s (bands at 780 k-points) on 16 vCPUs, summing to 52 s.", "BoltzTraP2, band interpolation and Boltzmann transport, 4 runs (7 atoms, 4 bands): from 8 s (54 irreducible k-points) to 13 s (780 irreducible k-points) on 4 vCPUs (AMD EPYC), summing to 41 s.", "Together these used 18 vCPU-minutes."]}}